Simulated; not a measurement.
{"formula": "WB", "space_group": "I4_1/amd", "property": "the elastic constants, and the bulk, shear and Young's moduli", "method": {"name": "small strains, starting from the crystal as relaxed in PBE", "program": "our DFT code", "run_in": "PBE", "as_run": ["Our DFT code strained the relaxed crystal, in PBE."], "in_general": "The cell is strained slightly along each independent direction, its atoms are relaxed, and the elastic constants are read from the stresses, in the ground state's own method and magnetic order. The moduli are Hill's means for a dense polycrystal at 0 K. They say how a perfect crystal gives at first, and nothing of when it yields or breaks. Our DFT code, VASP or ABINIT gives the forces and stresses, and our own scripts fit the constants to them. Outside our DFT code they also relax the atoms, and they correct VASP's stress for its cutoff."}, "notes": ["Our DFT code strained the relaxed crystal, in PBE."], "values": {"bulk_modulus_in_GPa": 343, "shear_modulus_in_GPa": 202, "Young's_modulus_in_GPa": 507}, "structure": {"origin_choice": 2, "cell": {"a": 3.143, "c": 16.983}, "sites": [["W", "8e", 0, 0.25, 0.0719], ["B", "8e", 0, 0.25, 0.2189]], "relaxed_in": "PBE", "starting_structure": "a measured one from the Crystallography Open Database"}, "notes_on_the_results": {"notes": ["Elastic constants in GPa (atoms relaxed under strains of about 2%, x along a and y in the plane of a and b): C₁₁ = 558, C₁₂ = 235, C₁₃ = 234, C₃₃ = 567, C₄₄ = 225, C₆₆ = 251.", "A polycrystal, by Hill's mean: bulk modulus 343 GPa, shear modulus 202 GPa, Young's modulus 507 GPa, Poisson's ratio 0.25."]}, "run_times": {"this_calculation": ["Our DFT code, PBE relaxation in a fixed cell for the elastic constants, 4 runs (8 atoms, 22×22×22 k-mesh): from 64 s (4 steps) to 2.8 min (5 steps) on 16 vCPUs (AMD EPYC), summing to 7.1 min."]}}